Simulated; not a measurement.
{"formula": "V2SiO4", "space_group": "Pnma", "property": "surface energy and band edges", "of": {"face": "(1 0 0)", "termination": "V, with 2 O at 0.69 Å beneath it as cut"}, "method": {"name": "r²SCAN+U (U = 1 eV on V) on a slab, with HSE06 for the band edges that are marked so", "program": "dft", "known_error": "Magnets with a gap are untested, and on ten faces of other crystals ionisation energies were on average 0.8 eV too low in r²SCAN and 0.4 eV off in HSE06, and up to 1.7 and 1.1 too low. No slab in those tests had a U."}, "notes": ["The slab was started in the crystal's magnetic order, and no other was tried at the face.", "The band edges are the crystal's own, and leave out the face's states in the gap.", "The moments are sizes, for each element's outermost atoms, however deep those lie. Each is within a sphere whose radius is about 0.4 of its atom's shortest bond, so a change in that bond at the face changes the value by that alone.", "The cut breaks 20.3 V–O (2.18 to 2.23 Å) bonds per nm², for the two new faces together.", "With a U, the d or f electrons at a face may have several states, and no other was sought.", "The slab is bare and stoichiometric. A learned potential (PET-OMat) chose its cut and starting positions, from which r²SCAN+U relaxed it, with its middle held. A reconstruction may have been missed.", "The remaining notes are on the crystal's structure and ground state.", "A non-collinear magnetic order, of which none was calculated, may be lower.", "In our tests on oxides, the gap in r²SCAN with a U missed measured ones by 0.5 eV on average, and was about as often too wide as too narrow.", "r²SCAN+U can choose the wrong magnetic order, or give one to a crystal that really has none."], "caution": "The crystal's structure or ground state is in some doubt; see the notes after the results.", "structure": {"cell": {"a": 10.484, "b": 6.076, "c": 4.862}, "sites": [["V", "4a", 0, 0, 0], ["V", "4c", 0.2274, 0.25, 0.494], ["Si", "4c", 0.4053, 0.25, 0.9281], ["O", "4c", 0.05, 0.25, 0.7066], ["O", "4c", 0.405, 0.25, 0.2605], ["O", "8d", 0.1614, 0.5362, 0.2786]], "relaxed_in": "r²SCAN+U (U = 1 eV on V)", "starting_structure": "a calculated one from the Alexandria database", "slab": {"atoms": 56, "thickness_A": 21.0, "surface_cell": {"a": 4.86, "b": 6.08, "gamma": 90.0}}}, "values": {"surface_energy_J_per_m2": 1.18, "ionisation_energy_eV": 3.11, "electron_affinity_eV": 0.98, "ionisation_energy_hse06_eV": 3.52, "electron_affinity_hse06_eV": 0.51, "gap_at_face_eV": 1.22, "empty_surface_states_below_conduction_bottom_eV": 0.92, "tensile_surface_stress_averaged_over_directions_N_per_m": -1.1, "outer_atoms_move_out_from_slab_middle_A": {"V": -0.32}, "moment_within_spheres_of_topmost_atoms_μB": {"V": 1.98}, "their_moment_within_spheres_in_the_crystal_μB": {"V": 2.27}}, "ground_state": {"method": "r²SCAN+U", "program": "dft", "energy_above_hull_meV_per_atom": 27, "magnetic_order": "antiferromagnetic", "kind_of_order_is_decided_in_this_method": false}, "notes_on_the_results": {"notes": ["The remaining notes are on the crystal's structure and ground state.", "The crystal lies 27 meV per atom above another structure of this formula, one from the Materials Project in space group Fd-3m.", "The magnetic order is undecided, since the lowest states are too close to rank with confidence.", "In its magnetic order, a distortion shifts atoms by up to 0.04 Å, which is averaged out in the structure that is given."]}, "run_times": {"this_property": ["The learned potential PET-OMat, first guess at the structure, which DFT may not use (28 atoms): 9 s on 4 vCPUs (Intel Xeon).", "The learned potential PET-OMat, screening and relaxations of candidate slabs, 4 runs: from 97 s (at most 96 atoms, 1 face) to 6.8 min (at most 96 atoms, 9 faces) on 16 vCPUs (AMD EPYC), summing to 16 min.", "r²SCAN+U relaxation in a fixed cell, 9 runs (spin-polarised, cell with vacuum): from 26 s (28 atoms, 12 k-points, 4 steps) to 6.5 min (84 atoms, 24 k-points, 8 steps) on 16 vCPUs (AMD EPYC), summing to 24 min.", "r²SCAN+U single point, 19 runs (spin-polarised): from 17 s (28 atoms, 40 k-points) to 13 min (84 atoms, 72 k-points, cell with vacuum) on 16 vCPUs (AMD EPYC), summing to 45 min.", "r²SCAN+U single point (28 atoms, 6 k-points, spin-polarised, cell with vacuum): 37 s on 4 vCPUs (AMD EPYC).", "r²SCAN+U single point with band energies, 5 runs (spin-polarised): from 14 s (28 atoms, 30 k-points, bands at 1 k-point) to 7.0 min (84 atoms, 60 k-points, bands at 18 k-points, cell with vacuum) on 16 vCPUs (AMD EPYC), summing to 17 min.", "HSE06 single point with band energies (28 atoms, 30 k-points, bands at 3 k-points, spin-polarised): 1.7 min on 16 vCPUs (AMD EPYC).", "HSE06 single point, 4 runs (spin-polarised, cell with vacuum): from 88 s (28 atoms, 6 k-points) to 8.9 min (56 atoms, 10 k-points) on 16 vCPUs (AMD EPYC), summing to 25 min.", "Together these used 34 vCPU-hours.", "These runs were for 5 cuts of its faces together."]}}